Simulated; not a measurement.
{"formula": "AgSe2O5", "space_group": "Pbcn", "property": "electric field gradients and quadrupole couplings", "method": {"name": "r²SCAN", "program": "dft", "known_error": "In our tests on 74 crystals, none a known magnet or with a U, 83 quadrupole couplings lay typically 10% from the measured ones, but small ones can be far off, and in four salts with nearly degenerate d orbitals Fe's Mössbauer splittings were mostly 1.6 to 3 times too large."}, "notes": ["The gradients are for atoms at rest. Vzz is the tensor's principal value of largest size. A coupling is the size of eQVzz/h, for the isotope's tabulated quadrupole moment Q (Stone, IAEA, INDC(NDS)-0833, 2021). A site's number counts its element's sites in the structure's order.", "The gradients are those of the magnetic state, whose order, uneven filling of the orbitals or slight distortion can give a site a gradient or an asymmetry that the structure's symmetry forbids. Where it makes a site's atoms differ, the largest is given. An NQR line leaves out the hyperfine field of that order, which would split it.", "The remaining notes are on the crystal's structure and ground state.", "r²SCAN can choose the wrong magnetic order, or give one to a crystal that really has none."], "caution": "Some of these results are doubtful; see the notes after them.", "values": {"sites": {"Ag": {"Vzz_1e21_V_per_m2": 13.7, "asymmetry": 0.07}, "Se": {"Vzz_1e21_V_per_m2": -36.8, "asymmetry": 0.46}, "O1": {"Vzz_1e21_V_per_m2": 15.4, "asymmetry": 0.84, "Vzz_axis": "at 30° to its shortest bond (to Se)", "isotope": "17O", "quadrupole_coupling_size_MHz": 9.53, "highest_NQR_line_MHz": 2.59}, "O2": {"Vzz_1e21_V_per_m2": -13.4, "asymmetry": 0.85, "Vzz_axis": "at 90° to its shortest bond (to Se)", "isotope": "17O", "quadrupole_coupling_size_MHz": 8.29, "highest_NQR_line_MHz": 2.25}, "O3": {"Vzz_1e21_V_per_m2": 13.5, "asymmetry": 0.19, "Vzz_axis": "towards a neighbouring Se", "isotope": "17O", "quadrupole_coupling_size_MHz": 8.38, "highest_NQR_line_MHz": 2.5}}}, "structure": {"cell": {"a": 6.705, "b": 11.457, "c": 6.344}, "sites": [["Ag", "4c", 0, 0.0671, 0.25], ["Se", "8d", 0.1243, 0.3453, 0.0355], ["O", "4c", 0, 0.4255, 0.25], ["O", "8d", 0.1715, 0.0644, 0.5314], ["O", "8d", 0.2091, 0.228, 0.1589]], "relaxed_in": "r²SCAN", "starting_structure": "a calculated one from the Alexandria database"}, "ground_state": {"method": "r²SCAN", "program": "dft", "energy_above_hull_meV_per_atom": 47, "magnetic_order": "antiferromagnetic"}, "notes_on_the_results": {"notes": ["By Löwdin's projections, O1's p orbital along the axis of Vzz holds 1.34 electrons, and the two across it 1.77 each on average; O2's p orbital along the axis of Vzz holds 1.87 electrons, and the two across it 1.54 each on average; O3's p orbital along the axis of Vzz holds 1.41 electrons, and the two across it 1.77 each on average. These counts move charge from anions to cations, so they compare only between sites with like neighbours, and to about 0.03 electron. In our tests such counts followed large changes of a gradient, but not always those of about 10%.", "Where the asymmetry is near 1, Vzz's sign and axis say little.", "The remaining notes are on the crystal's structure and ground state.", "Another structure of this formula, one built by analogy with a form of CuSe₂O₅, in space group C2/c, lies 43 meV per atom below the crystal.", "Without a U, the gap in r²SCAN of a compound with moments on an open d shell can be several times too narrow."]}, "run_times": {"this_property": ["r²SCAN single point with electric field gradients (64 atoms, 48 k-points, spin-polarised): 4.6 min on 16 vCPUs (Intel Xeon).", "r²SCAN single point (64 atoms, 48 k-points, spin-polarised): 2.5 min on 16 vCPUs (AMD EPYC).", "Together these used 1.9 vCPU-hours."]}}